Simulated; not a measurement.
{"formula": "Sr3GeO", "space_group": "Pnma", "property": "surface energy and band edges", "of": {"face": "(1 0 0)", "termination": "2 Sr, with Ge at 1.45 Å beneath it as cut"}, "method": {"name": "r²SCAN+rVV10 on a slab, with HSE06 for the band edges that are marked so", "program": "dft", "known_error": "In our tests on ten faces, ionisation energies were on average 0.4 eV off in HSE06 and 0.8 in r²SCAN, and up to 1.1 and 1.7 too low (MgO), and seven faces' affinities 0.3 and 0.4 eV off on average, and up to 0.9 and 1.2; the surface energy is untested."}, "notes": ["The band edges are the crystal's own, and leave out the face's states in the gap.", "The cut breaks 8.4 Sr–Ge (3.39 to 3.46 Å) and 5.6 Sr–O (2.54 Å) bonds per nm², besides 2.8 Sr–Ge (3.77 Å) contacts, for the two new faces together.", "The slab is bare and stoichiometric. A learned potential (PET-OMat) chose its cut and starting positions, from which r²SCAN+rVV10 relaxed it, with its middle held. A reconstruction may have been missed."], "caution": "The crystal's structure or ground state is in some doubt; see the notes after the results.", "structure": {"cell": {"a": 7.109, "b": 10.06, "c": 7.109}, "sites": [["Sr", "4c", 0.0073, 0.25, 0.0575], ["Sr", "8d", 0.2234, 0.0297, 0.7231], ["Ge", "4c", 0.4805, 0.25, -0.0046], ["O", "4a", 0, 0, 0]], "relaxed_in": "r²SCAN+rVV10", "starting_structure": "a measured one from the Crystallography Open Database", "slab": {"atoms": 60, "thickness_A": 21.3, "surface_cell": {"a": 7.11, "b": 10.06, "gamma": 90.0}}}, "values": {"surface_energy_J_per_m2": 0.76, "ionisation_energy_eV": 1.86, "electron_affinity_eV": 1.31, "ionisation_energy_hse06_eV": 1.75, "electron_affinity_hse06_eV": 1.02, "gap_at_face_eV": 0.07, "empty_surface_states_below_conduction_bottom_eV": 0.47, "tensile_surface_stress_averaged_over_directions_N_per_m": 0.8, "outer_atoms_move_out_from_slab_middle_A": {"Sr": -0.28}}, "ground_state": {"method": "r²SCAN+rVV10", "program": "dft", "energy_above_hull_meV_per_atom": 0, "magnetic_order": "none"}, "notes_on_the_results": {"notes": ["The remaining notes are on the crystal's structure and ground state.", "At its size, the gap in r²SCAN+rVV10 is typically 20 to 40% too narrow, by our tests, and can be under half the real one."]}, "run_times": {"this_property": ["The learned potential PET-OMat, first guess at the structure, which DFT may not use (20 atoms): 12 s on 4 vCPUs (Intel Xeon).", "The learned potential PET-OMat, screening and relaxations of candidate slabs, 4 runs (at most 128 atoms): from 53 s (1 face) to 7.7 min (12 faces) on 16 vCPUs, summing to 11 min.", "r²SCAN+rVV10 relaxation in a fixed cell, 6 runs (cell with vacuum): from 3.6 min (40 atoms, 18 k-points, 2 steps) to 35 min (60 atoms, 18 k-points, 8 steps) on 16 vCPUs, summing to 80 min.", "r²SCAN+rVV10 single point, 14 runs: from 9 s (20 atoms, 60 k-points) to 6.1 min (60 atoms, 40 k-points, cell with vacuum) on 16 vCPUs, summing to 27 min.", "r²SCAN+rVV10 single point with band energies, 2 runs (60 atoms, bands at 14 k-points, cell with vacuum): 7.8 min (12 k-points) and 11 min (40 k-points) on 16 vCPUs (AMD EPYC).", "r²SCAN+rVV10 single point with band energies (20 atoms, 32 k-points, bands at 1 k-point): 23 s on 4 vCPUs (AMD EPYC).", "HSE06 single point (20 atoms, 32 k-points): 99 s on 32 vCPUs (Intel Xeon).", "HSE06 single point, 2 runs (40 atoms, 6 k-points, cell with vacuum): 19 to 74 min each on 16 vCPUs.", "Together these used 62 vCPU-hours.", "These runs were for 4 cuts of its faces together."]}}